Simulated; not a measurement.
{"formula": "MgZn3Al", "space_group": "P2_1/m", "property": "electric field gradients and quadrupole couplings", "method": {"name": "r²SCAN", "program": "dft", "known_error": "In our tests on 74 crystals, 83 quadrupole couplings of various elements lay typically 10% from the measured ones, and within 25% four times in five, though small ones can be far off."}, "notes": ["The gradients are for atoms at rest. Vzz is the tensor's principal value of largest size. A coupling is the size of eQVzz/h, for the isotope's tabulated quadrupole moment Q (Stone, IAEA, INDC(NDS)-0833, 2021). A site's number counts its element's sites in the structure's order."], "caution": "Some of these results are doubtful; see the notes after them.", "structure": {"cell": {"a": 5.035, "b": 5.056, "c": 6.402, "beta": 91.84}, "sites": [["Mg", "2e", 0.1266, 0.25, 0.3733], ["Zn", "2e", 0.6341, 0.25, 0.5444], ["Zn", "4f", 0.3597, 0.0014, 0.813], ["Al", "2e", 0.9031, 0.25, 0.8991]], "relaxed_in": "r²SCAN", "starting_structure": "a calculated one from the Alexandria database"}, "values": {"sites": {"Mg": {"Vzz_1e21_V_per_m2": 1.23, "asymmetry": 0.11, "isotope": "25Mg", "quadrupole_coupling_size_MHz": 5.91, "highest_NQR_line_MHz": 1.77}, "Zn1": {"Vzz_1e21_V_per_m2": -2.09, "asymmetry": 0.62, "isotope": "67Zn", "quadrupole_coupling_size_MHz": 6.15, "highest_NQR_line_MHz": 1.73}, "Zn2": {"Vzz_1e21_V_per_m2": 3.41, "asymmetry": 0.49, "isotope": "67Zn", "quadrupole_coupling_size_MHz": 10.1, "highest_NQR_line_MHz": 2.9}, "Al": {"Vzz_1e21_V_per_m2": -0.9, "asymmetry": 0.41, "Vzz_axis": "at 58° to its shortest bond (to Zn)", "isotope": "27Al", "quadrupole_coupling_size_MHz": 3.2, "highest_NQR_line_MHz": 0.93}}}, "ground_state": {"method": "r²SCAN", "program": "dft", "energy_above_hull_meV_per_atom": 68, "magnetic_order": "none"}, "notes_on_the_results": {"notes": ["By Löwdin's projections, Al's p orbital along the axis of Vzz holds 1.18 electrons, and the two across it 1.02 each on average. These counts move charge from anions to cations, so they compare only between sites with like neighbours, and to about 0.03 electron. In our tests an imbalance of under 0.2 electron followed the gradient poorly.", "At Mg, Zn1 and Zn2, a coarser mesh of k-points may change the gradient by up to a quarter, or by 0.04 × 10²¹ V/m² where it is small."]}, "run_times": {"this_property": ["r²SCAN single point with electric field gradients, 2 runs (10 atoms): 18 s (1,134 k-points) and 30 s (2,376 k-points) on 16 vCPUs (AMD EPYC).", "r²SCAN single point (10 atoms, 560 k-points): 14 s on 16 vCPUs (AMD EPYC).", "Together these used 17 vCPU-minutes."]}}